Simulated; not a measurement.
{"material": "amorphous SiO₂/largely crystalline HfO₂ with an oxide layer of Ac, at 10.9×10¹⁴ cations/cm²", "family": "thinner and thicker dipole layers between amorphous silica and largely crystalline hafnia", "design": {"dopant": "Ac", "codopant": null, "share": 50, "cations": 12}, "added_cations_1e14_per_cm2": {"Ac": 10.88}, "method": "Learned potentials made this structure. NEP89 quenched the two films, and PET-MAD relaxed them, and then, with every mass set to 25 u, melted the middle of the stack at 5000 K, held it at 3200 K for 4.5 ps, cooled it to 1400 K in 9 ps and then to 100 K, and relaxed it. r²SCAN at 500 eV (PAW, Γ point, dipole correction) then relaxed it for up to 12 steps, towards 0.12 eV/Å. Atoms tagged 0 stayed where the potentials put them, and those tagged 2 moved as one body. The undoped stacks' and crystalline oxides' values were calculated beforehand in the DFT code, with the same PAW files. A threshold shift is the vacuum step of a blank, which is the same stack with a layer of HfO₂, less this stack's. The blank's layer has as many cations as this one. What HSE06 adds to the blank is taken from a blank with eight. No cell was tested for whether bonds still join the silica to the hafnia.", "check_against_measurements": "At this dose the method failed its check. With La, Al and Y, mean shifts from the blank were 0.37 V off, where predicting no shift gives 0.29, though the three came out in the measured order. From the stack with no layer, which wasn't the check's zero, they were 0.20 V off. The measured values were interpolated or scaled from other doses, and the other elements and quantities are unchecked at this one. No measured shift was compared for Ac.", "limits": "There is no silicon channel, gate metal or fixed charge, and the layer was put at the interface by hand. The potentials have no explicit long-range electrostatics. PET-MAD's energies favour large dipoles more than r²SCAN's do, so it probably exaggerates differences between layers. The slab's free faces can set its gap. The melt's height is fixed by an assumed volume for each oxide, which the added thickness mostly repeats.", "note": "This is one small glass. Its step scatters from glass to glass by 0.6 to 1.2 V, depending on the layer, so only the mean of many is a prediction. A state's shares are as the DFT code divides it among the atoms, and another division would give other shares.", "zero_of_the_shifts": "The blank only adds HfO₂ to HfO₂, which should shift nothing, yet its vacuum step lies 0.41 ± 0.05 V from that of the stack with no layer, for an unknown cause. So the zero of these shifts is unsure by about that much, and those from the blank were mostly more negative than the measured ones.", "threshold_shift_of_all_cells_V": {"mean": -0.761, "standard_error": 0.081, "cells": 127, "mean_from_the_stack_with_no_layer": -0.349}, "r2SCAN": {"vacuum_step_hafnia_less_silica_eV": -0.41, "slab_gap_eV": 3.452, "highest_filled_state_shares": {"Si": 0.0, "O": 0.94, "Hf": 0.05, "Ac": 0.0}, "lowest_empty_state_shares": {"Si": 0.0, "O": 0.46, "Hf": 0.53, "Ac": 0.01}, "threshold_shift_V": -0.232, "largest_force_left_eV_per_angstrom": 0.107, "dopants": {"Ac": {"effective_coordination_number": 6.24, "oxygen_bond_angstrom": 2.552, "share_of_its_oxygens_on_Si": 0.46, "share_of_its_oxygens_on_Hf": 0.58}}, "Si_O_Si_bridges": 39, "oxygens_on_one_Si": 18, "O_O_bonds": 0}, "structure_from_the_learned_potentials": {"cell_angstrom": [10.5, 10.5, 32.0], "elements": "Si Si O O Si O Si O Si Si O O O O O O Si O O Si O O Si O O O O O Si O O O O Si O O Si Si O O Si O Si Si O O Si Si O O O O O O Si O O O O O O O Si O O Si O Si Si O O Si O O O O O O Hf O Hf O O O Hf O O O O O O O Hf O O Hf O O O Hf O Hf Hf Hf Hf O Hf O Hf Hf O Hf O O O O O Hf O O Hf Hf O O Hf Hf O O O O O O O O O Hf Hf O O O Hf O Hf Hf Ac O O Ac O O O Ac Ac O O O O O O Ac Ac Ac O O Ac Ac O Ac O O Ac Ac O O", "tags": "010100001110000111011110010011111110011000011100010101100011100111101110222111122111211111221222111121221221211221212112212121111211122211211112111111111111111111111111111111", "positions_angstrom": [[4.026, 0.804, 6.201], [10.395, 5.394, 14.976], [7.85, 9.579, 5.355], [7.855, 6.522, 9.812], [6.425, 9.243, 6.113], [7.815, 1.216, 8.569], [9.622, 6.257, 6.03], [5.628, 2.714, 8.848], [4.585, 8.02, 11.719], [2.864, 2.457, 10.916], [9.503, 6.159, 13.838], [0.784, 2.546, 5.51], [5.471, 4.987, 5.561], [0.204, 5.222, 5.33], [9.85, 6.064, 7.649], [3.681, 6.8, 11.104], [7.175, 2.488, 9.334], [1.943, 9.825, 9.51], [6.724, 6.075, 7.622], [7.047, 5.398, 8.986], [10.284, 4.683, 9.868], [3.567, 3.8, 10.301], [2.008, 4.392, 12.956], [9.876, 7.841, 5.683], [8.093, 5.905, 5.521], [3.629, 9.35, 11.531], [2.8, 4.302, 5.449], [1.184, 4.244, 7.523], [7.418, 7.93, 10.578], [7.464, 2.322, 10.922], [1.706, 6.192, 9.257], [2.167, 1.832, 9.585], [4.762, 3.374, 15.799], [4.666, 4.005, 9.147], [5.669, 5.12, 9.788], [3.598, 0.368, 7.734], [8.024, 10.09, 8.478], [2.109, 6.58, 10.769], [4.977, 8.12, 13.279], [4.524, 2.376, 6.045], [1.084, 0.961, 5.813], [5.212, 10.276, 5.729], [9.383, 9.387, 5.925], [8.752, 9.905, 15.447], [0.811, 4.278, 14.051], [3.82, 1.55, 11.785], [1.238, 4.073, 5.911], [2.177, 0.593, 8.523], [4.113, 4.438, 7.702], [8.976, 0.465, 12.34], [6.049, 7.687, 5.714], [1.572, 5.616, 11.981], [2.629, 0.649, 5.333], [6.594, 1.471, 13.292], [7.922, 1.668, 12.4], [6.734, 9.429, 7.715], [9.28, 9.691, 7.53], [1.032, 0.646, 7.401], [7.839, 3.967, 8.978], [1.768, 3.046, 12.04], [1.363, 7.993, 11.175], [10.432, 10.447, 5.232], [4.257, 4.004, 6.144], [8.758, 2.937, 13.075], [8.033, 7.501, 11.988], [2.059, 9.509, 11.083], [1.275, 10.346, 12.179], [0.467, 5.274, 8.543], [4.592, 4.691, 14.838], [7.869, 9.12, 14.328], [5.835, 8.167, 10.692], [6.55, 6.152, 6.028], [5.477, 9.882, 25.956], [7.942, 8.463, 24.614], [2.927, 10.006, 26.07], [1.507, 9.436, 17.53], [1.347, 6.67, 22.232], [0.25, 1.273, 24.088], [4.806, 2.23, 17.616], [10.45, 10.034, 26.112], [9.778, 1.459, 25.76], [1.689, 4.733, 19.79], [1.761, 10.274, 22.352], [0.772, 0.99, 19.07], [9.545, 4.797, 25.627], [2.825, 2.629, 18.096], [4.693, 10.296, 21.736], [6.844, 6.628, 22.506], [5.022, 3.782, 18.985], [0.172, 8.391, 23.99], [3.038, 6.664, 25.997], [7.966, 4.611, 24.443], [7.182, 4.66, 18.974], [0.542, 3.122, 25.906], [8.411, 6.489, 26.087], [6.698, 10.068, 24.386], [4.853, 2.897, 21.719], [6.146, 1.085, 16.436], [5.412, 5.003, 23.92], [5.365, 7.142, 18.543], [5.506, 1.407, 24.151], [2.498, 6.543, 20.543], [4.181, 8.346, 25.508], [1.871, 3.118, 24.38], [1.959, 0.866, 17.118], [2.694, 8.373, 24.094], [1.583, 10.069, 24.463], [1.952, 2.764, 22.335], [4.233, 1.159, 25.76], [0.752, 1.354, 21.135], [5.946, 8.831, 19.537], [9.604, 8.138, 25.664], [0.351, 6.549, 25.968], [5.384, 8.424, 23.796], [2.772, 4.911, 24.153], [9.406, 7.554, 21.066], [5.759, 1.85, 26.768], [5.673, 4.917, 21.858], [5.46, 8.489, 16.937], [8.629, 3.069, 26.468], [6.907, 6.438, 24.57], [3.306, 3.457, 20.066], [8.017, 0.979, 25.039], [4.038, 7.747, 21.146], [4.301, 5.046, 25.662], [5.852, 8.393, 21.773], [9.931, 10.293, 21.168], [3.8, 5.126, 21.185], [6.612, 5.961, 17.473], [3.458, 3.123, 25.831], [1.418, 8.318, 20.179], [3.367, 7.084, 18.535], [8.772, 1.005, 15.33], [5.53, 6.875, 25.944], [2.711, 1.255, 24.239], [1.665, 6.573, 24.399], [3.785, 1.381, 22.412], [6.09, 6.125, 20.131], [5.99, 4.402, 26.448], [0.183, 4.877, 23.97], [6.492, 10.188, 17.851], [5.686, 1.12, 19.127], [0.319, 8.567, 21.887], [6.819, 2.916, 25.529], [9.535, 5.142, 21.636], [7.12, 9.907, 22.369], [9.484, 4.502, 15.949], [7.44, 1.352, 20.877], [3.451, 4.39, 13.654], [8.089, 0.146, 18.996], [0.636, 2.1, 16.324], [8.977, 4.944, 11.724], [4.511, 0.405, 13.678], [9.058, 5.2, 19.264], [4.212, 6.082, 15.569], [6.085, 4.923, 14.203], [2.883, 1.486, 20.534], [8.216, 9.271, 16.852], [10.314, 9.536, 15.069], [9.888, 9.176, 18.819], [0.441, 1.486, 14.03], [6.62, 7.182, 15.105], [7.774, 3.108, 17.909], [8.115, 9.254, 9.9], [9.864, 8.698, 12.861], [10.381, 3.444, 18.191], [0.91, 6.382, 15.725], [2.636, 7.842, 16.198], [7.268, 3.969, 21.042], [9.837, 2.712, 20.856], [3.407, 9.778, 19.712], [7.461, 2.988, 15.423], [2.532, 0.471, 15.11], [3.892, 0.35, 17.514]]}, "structure_after_r2SCAN": {"cell_angstrom": [10.5, 10.5, 32.0], "elements": "Si Si O O Si O Si O Si Si O O O O O O Si O O Si O O Si O O O O O Si O O O O Si O O Si Si O O Si O Si Si O O Si Si O O O O O O Si O O O O O O O Si O O Si O Si Si O O Si O O O O O O Hf O Hf O O O Hf O O O O O O O Hf O O Hf O O O Hf O Hf Hf Hf Hf O Hf O Hf Hf O Hf O O O O O Hf O O Hf Hf O O Hf Hf O O O O O O O O O Hf Hf O O O Hf O Hf Hf Ac O O Ac O O O Ac Ac O O O O O O Ac Ac Ac O O Ac Ac O Ac O O Ac Ac O O", "tags": "010100001110000111011110010011111110011000011100010101100011100111101110222111122111211111221222111121221221211221212112212121111211122211211112111111111111111111111111111111", "positions_angstrom": [[4.026, 0.804, 6.201], [10.437, 5.617, 14.861], [7.85, 9.579, 5.355], [7.902, 6.508, 9.766], [6.425, 9.243, 6.113], [7.815, 1.216, 8.569], [9.622, 6.257, 6.03], [5.628, 2.714, 8.848], [4.54, 8.072, 11.575], [2.923, 2.453, 10.934], [9.615, 6.485, 13.745], [0.784, 2.546, 5.51], [5.471, 4.987, 5.561], [0.204, 5.222, 5.33], [9.85, 6.064, 7.649], [3.649, 6.817, 11.014], [7.198, 2.544, 9.261], [1.881, 9.77, 9.392], [6.724, 6.075, 7.622], [7.1, 5.368, 8.951], [10.287, 4.636, 9.822], [3.568, 3.809, 10.271], [1.997, 4.476, 12.86], [9.876, 7.841, 5.683], [8.093, 5.905, 5.521], [3.607, 9.396, 11.352], [2.8, 4.302, 5.449], [1.184, 4.244, 7.523], [7.332, 7.878, 10.514], [7.505, 2.572, 10.836], [1.67, 6.255, 9.172], [2.208, 1.791, 9.612], [4.766, 3.535, 15.602], [4.688, 4.012, 9.152], [5.731, 5.099, 9.774], [3.598, 0.368, 7.734], [8.024, 10.09, 8.478], [2.082, 6.628, 10.684], [4.948, 8.198, 13.121], [4.524, 2.376, 6.045], [1.084, 0.961, 5.813], [5.212, 10.276, 5.729], [9.383, 9.387, 5.925], [8.633, 10.064, 15.162], [0.768, 4.439, 13.919], [3.903, 1.574, 11.788], [1.238, 4.073, 5.911], [2.177, 0.593, 8.523], [4.113, 4.438, 7.702], [8.959, 0.69, 12.101], [6.049, 7.687, 5.714], [1.504, 5.633, 11.83], [2.629, 0.649, 5.333], [6.623, 1.744, 13.182], [7.94, 1.899, 12.292], [6.734, 9.429, 7.715], [9.28, 9.691, 7.53], [1.032, 0.646, 7.401], [7.86, 3.954, 8.726], [1.808, 3.078, 12.016], [1.337, 8.025, 11.125], [10.432, 10.447, 5.232], [4.257, 4.004, 6.144], [8.823, 3.1, 13.008], [7.835, 7.485, 11.972], [2.036, 9.534, 10.979], [1.228, 10.434, 11.989], [0.467, 5.274, 8.543], [4.63, 4.865, 14.656], [7.641, 9.458, 14.018], [5.76, 8.15, 10.491], [6.55, 6.152, 6.028], [5.467, 10.125, 25.659], [7.933, 8.706, 24.317], [2.917, 10.248, 25.773], [1.435, 9.574, 17.25], [1.296, 6.903, 21.972], [0.228, 1.533, 23.795], [4.765, 2.416, 17.389], [10.44, 10.276, 25.816], [9.769, 1.702, 25.463], [1.682, 4.975, 19.526], [1.704, 10.481, 22.077], [0.843, 1.126, 18.83], [9.536, 5.039, 25.33], [2.811, 2.857, 17.853], [4.66, 10.509, 21.496], [6.81, 6.883, 22.222], [5.016, 3.992, 18.727], [0.153, 8.615, 23.711], [3.028, 6.906, 25.7], [7.957, 4.854, 24.146], [7.216, 4.888, 18.72], [0.532, 3.365, 25.609], [8.402, 6.732, 25.79], [6.688, 10.31, 24.09], [4.87, 3.154, 21.455], [6.04, 1.208, 16.13], [5.406, 5.233, 23.641], [5.331, 7.304, 18.206], [5.496, 1.65, 23.854], [2.496, 6.768, 20.285], [4.172, 8.588, 25.211], [1.862, 3.361, 24.084], [1.936, 1.005, 16.896], [2.685, 8.615, 23.797], [1.573, 10.312, 24.166], [1.949, 2.992, 22.057], [4.224, 1.402, 25.464], [0.754, 1.542, 20.824], [5.87, 8.996, 19.241], [9.594, 8.381, 25.368], [0.342, 6.791, 25.672], [5.371, 8.664, 23.527], [2.762, 5.153, 23.856], [9.336, 7.792, 20.796], [5.749, 2.092, 26.471], [5.671, 5.161, 21.557], [5.386, 8.66, 16.624], [8.619, 3.311, 26.172], [6.898, 6.68, 24.273], [3.301, 3.698, 19.794], [8.008, 1.222, 24.742], [3.997, 7.961, 20.971], [4.291, 5.289, 25.365], [5.834, 8.643, 21.473], [9.88, 10.54, 20.892], [3.782, 5.35, 20.923], [6.657, 6.147, 17.204], [3.448, 3.366, 25.534], [1.359, 8.509, 19.92], [3.343, 7.304, 18.328], [8.754, 1.156, 15.223], [5.52, 7.118, 25.647], [2.702, 1.497, 23.942], [1.655, 6.816, 24.102], [3.82, 1.639, 22.123], [6.034, 6.331, 19.829], [5.98, 4.644, 26.151], [0.186, 5.102, 23.696], [6.43, 10.338, 17.574], [5.7, 1.304, 18.845], [0.247, 8.805, 21.596], [6.809, 3.159, 25.232], [9.571, 5.355, 21.351], [7.095, 10.152, 22.091], [9.425, 4.765, 15.769], [7.532, 1.591, 20.483], [3.443, 4.6, 13.513], [8.071, 0.258, 18.635], [0.675, 2.282, 16.097], [9.101, 5.092, 11.76], [4.74, 0.429, 13.73], [9.069, 5.481, 18.977], [4.301, 6.249, 15.42], [6.112, 5.046, 13.988], [2.924, 1.725, 20.276], [8.114, 9.297, 16.518], [10.162, 9.629, 14.717], [9.84, 9.246, 18.486], [0.437, 1.565, 13.85], [6.706, 7.313, 14.856], [7.779, 3.254, 17.792], [8.106, 9.211, 9.885], [9.689, 8.925, 12.512], [10.485, 3.745, 17.915], [1.006, 6.461, 15.686], [2.689, 8.088, 15.887], [7.295, 4.226, 20.786], [9.876, 2.934, 20.526], [3.339, 9.954, 19.489], [7.463, 3.171, 15.287], [2.528, 0.483, 14.938], [3.862, 0.529, 17.324]]}, "run_times": ["melt and quench of 2 cells with the learned potential PET-MAD, 64 runs (174 atoms): 2,699 to 5,147 s each on 4 vCPUs (AMD EPYC, Intel Xeon).", "r²SCAN relaxation, 128 runs (174 atoms): 419 to 4,135 s each on 16 vCPUs (AMD EPYC, Intel Xeon).", "a step, with no result as it stopped with an error, 8 runs: 7 to 9 s each on 16 vCPUs (AMD EPYC, Intel Xeon)."]}